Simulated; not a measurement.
{"formula": "SrZn2", "space_group": "Imma", "property": "a calculation that gave no result", "of": {"calculation": "a search for hops corrected by DFT", "settings": {"ion": "Zn", "by": "interstitial", "directions": 1}}, "method": {"name": "a search for hops corrected by DFT, for the crystal as relaxed in r²SCAN", "program": "UPET 0.3.1, and the DFT code"}, "structure": {"cell": {"a": 4.753, "b": 7.712, "c": 7.637}, "sites": [["Sr", "4e", 0, 0.25, 0.0548], ["Zn", "8h", 0, 0.0703, 0.6624]], "relaxed_in": "r²SCAN", "starting_structure": "a measured one from the Crystallography Open Database"}, "ground_state": {"method": "r²SCAN", "program": "dft", "energy_above_hull_meV_per_atom": 0, "magnetic_order": "none"}, "notes_on_the_results": {"notes": ["No barrier is given for interstitial Zn, since one candidate hop's saddle wasn't reached or wasn't sought, and the learned potential's rough energy halfway along it, 0.01 eV in this supercell, leaves open that this hop gives a lower path, once 0.05 eV is allowed for that energy's error. The search ran in the learned potential PET-MAD, in a supercell of 48 atoms that repeats every 10.9 Å, with the crystal's lattice held. The interstitial is neutral, since the crystal is a metal. As the potential relaxes it, without DFT, the interstitial can rest in several forms. Form A is a pair of Zn atoms 2.33 Å apart that share one Zn site. Form B, which is 0.01 eV higher, is at (0.50, 0.25, 0.74), with 6 Zn at 2.34 to 2.69 Å and 3 Sr at 2.86 to 3.34 Å. Form C, which is 0.20 eV higher, is at (0.25, 0.25, 0.75), with 4 Zn at 2.38 Å and 2 Sr at 2.89 Å. In r²SCAN, with the potential's correction for the cell's size, form A is the lowest, and form B is as low. Energies are counted from the interstitial's lowest form, and the potential's values, with the same correction for the cell's size, are in brackets. Those values, all of the potential's other figures below and the lengths of the hops come from structures that the potential relaxed and DFT didn't. The interstitial's hops calculated in r²SCAN are one from form A to form A, in which 4 atoms move together, by 2.09, 1.67, 1.49 and 0.84 Å, with its saddle at 0.25 eV (0.18); one from form A to form B, in which 3 atoms move together, by 2.09, 1.60 and 1.49 Å, at 0.25 eV (0.18). The potential's own energies, on structures that it relaxed and DFT didn't, give 0.18 eV. Taken as they stand, DFT's give a path along b at 0.25 eV, which includes −0.06 eV for the cell's size, from structures that the potential relaxed and DFT didn't. That figure is at best an upper limit, and doesn't count as a value. In the supercell the potential has 0.23 eV for the saddle that limits its own easiest path, and on the same structures, with no atom moved, a second potential, PET-OMat, has 0.32 eV."]}, "run_times": {"this_calculation": ["The learned potential PET-MAD, relaxations and nudged elastic bands for an interstitial's hops, then single points of the smaller cell in PET-OMat (49 atoms, at least 5 paths, minima and saddles relaxed again with 289 atoms): 4.9 min on 16 vCPUs (AMD EPYC).", "The learned potential PET-MAD, finite-difference Hessian to precondition DFT's steps, 4 runs (49 atoms): 24 to 41 s each on 4 vCPUs, summing to 2.4 min.", "r²SCAN single point, 8 runs (49 atoms, 4×4×4 k-mesh): 46 s to 1.8 min each on 16 vCPUs (AMD EPYC), summing to 9.7 min.", "Together these used 4.1 vCPU-hours."]}}